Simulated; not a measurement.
{"formula": "PdF2", "space_group": "Pa-3", "property": "orbital make-up of the electronic states", "method": {"name": "r²SCAN, with Löwdin's projections of the states", "program": "our DFT code", "known_error": "In our tests on 61 crystals, our DFT code and VASP agreed within 0.05 eV on a centre and 1 point on a share nine times in ten, but another choice of orbitals often changes a share by 10 to 60% of itself, and typically moves a centre by 0.1 eV, or by 0.3 for an early metal's d and 0.7 for a metal's p."}, "notes": ["Our DFT code projects the states on free atoms' orbitals, made orthogonal by Löwdin's method, and our own script averages over energy, so counts and shares are approximate.", "A shell's centre is the mean energy of the middle 80% of its filled states, over all its element's atoms, and its marks are the means around their 10% and 90% points. Its count includes its share of the bonds, so a formally empty shell has one too.", "What a shell has below the lowest energy that is counted, as in the 2s bands of N, O and F, is left out, so its count can be short.", "Energies are from the valence-band top, and states are counted down to −12 eV. A shell may have gaps between its marks, so its centre is a mean and needn't be a level. Weight in a distant band can pull a mark far out, and the centre too.", "The shares of the highest filled and the lowest empty state are means over any states that are degenerate with them. Those within 0.3 eV can differ, since a flatter band nearby can outweigh that state.", "The rest of the states lies in shells that aren't named, such as most elements' outer s, or in no orbital, as between the atoms. Most metals' empty p shells aren't projected on, so their neighbours' counts and shares take in part of that weight.", "The remaining notes are on the crystal's structure and ground state.", "The measured crystal that matches it was made under high pressure, and may be only metastable at normal pressure.", "r²SCAN can choose the wrong magnetic order, or give one to a crystal that really has none."], "caution": "The crystal's structure or ground state is in some doubt; see the notes after the results.", "values": {"filled_shells": {"Pd 4d": {"electrons_per_atom": 8.3, "centre_eV": -2.11, "lower_mark_eV": -5.8, "upper_mark_eV": -0.8}, "F 2p": {"electrons_per_atom": 5.6, "centre_eV": -4.62, "lower_mark_eV": -6.2, "upper_mark_eV": -1.9}}, "shares_within_0.3_eV_of_the_valence_band_top_percent": {"Pd 4d": 58, "F 2p": 40, "the rest": 2}, "shares_within_0.3_eV_of_the_conduction_band_bottom_percent": {"Pd 4d": 78, "F 2p": 17, "the rest": 5}, "shares_of_the_highest_filled_state_percent": {"Pd 4d": 57, "F 2p": 42, "the rest": 1}, "shares_of_the_lowest_empty_state_percent": {"Pd 4d": 82, "F 2p": 13, "the rest": 5}}, "structure": {"cell": {"a": 5.331}, "sites": [["Pd", "4a", 0, 0, 0], ["F", "8c", 0.3432, 0.3432, 0.3432]], "relaxed_in": "r²SCAN", "starting_structure": "a measured one from the Crystallography Open Database"}, "ground_state": {"method": "r²SCAN", "program": "our DFT code", "energy_above_hull_meV_per_atom": 0, "magnetic_order": "antiferromagnetic"}, "notes_on_the_results": {"notes": ["The remaining notes are on the crystal's structure and ground state.", "In its magnetic order, a distortion strains the crystal by up to 1.8% and shifts atoms by up to 0.03 Å, which is averaged out in the structure that is given.", "Without a U, the gap in r²SCAN of a compound with moments on an open d shell can be several times too narrow."]}, "run_times": {"this_property": ["Our DFT code, r²SCAN single point with density of states (12 atoms, 5×5×5 k-mesh, 1,210-point k-mesh for the density of states, spin-polarised): 37 s on 16 vCPUs (AMD EPYC)."]}}